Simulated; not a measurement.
{"formula": "C19H18O", "space_group": "C2", "property": "orbital make-up of the electronic states", "method": {"name": "r²SCAN+rVV10, with Löwdin's projections of the states", "program": "our DFT code", "known_error": "In our tests on 61 crystals, our DFT code and VASP agreed within 0.05 eV on a centre and 1 point on a share nine times in ten, but another choice of orbitals often changes a share by 10 to 60% of itself, and typically moves a centre by 0.1 eV, or by 0.3 for an early metal's d and 0.7 for a metal's p."}, "notes": ["Our DFT code projects the states on free atoms' orbitals, made orthogonal by Löwdin's method, and our own script averages over energy, so counts and shares are approximate.", "A shell's centre is the mean energy of the middle 80% of its filled states, over all its element's atoms, and its marks are the means around their 10% and 90% points. Its count includes its share of the bonds, so a formally empty shell has one too.", "What a shell has below the lowest energy that is counted, as in the 2s bands of N, O and F, is left out, so its count can be short.", "Energies are from the valence-band top, and states are counted down to −12 eV. A shell may have gaps between its marks, so its centre is a mean and needn't be a level. Weight in a distant band can pull a mark far out, and the centre too.", "The shares of the highest filled and the lowest empty state are means over any states that are degenerate with them. Those within 0.3 eV can differ, since a flatter band nearby can outweigh that state.", "The rest of the states lies in shells that aren't named, such as most elements' outer s, or in no orbital, as between the atoms.", "The remaining notes are on the crystal's structure and ground state.", "In a crystal of molecules, the gap in r²SCAN+rVV10 was typically 35 to 45% narrower than by G₀W₀ in our tests."], "caution": "The crystal's structure or ground state is in some doubt; see the notes after the results.", "structure": {"cell": {"a": 10.397, "b": 6.24, "c": 10.468, "beta": 100.61}, "sites": [["C", "2a", 0, 0, 0], ["C", "4c", 0.0855, 0.6939, 0.1358], ["C", "4c", 0.1166, 0.4251, 0.3092], ["C", "4c", 0.1103, 0.8828, 0.0814], ["C", "4c", 0.1135, 0.928, 0.6693], ["C", "4c", 0.1732, 0.5629, 0.2287], ["C", "4c", 0.1933, 0.296, 0.4007], ["C", "4c", 0.1711, 0.7973, 0.5882], ["C", "4c", 0.19, 0.0602, 0.7596], ["C", "4c", 0.2375, 0.0006, 0.1112], ["H", "4c", 0.0108, 0.4221, 0.2993], ["H", "4c", 0.014, 0.6343, 0.8862], ["H", "4c", 0.0082, 0.9264, 0.6635], ["H", "4c", 0.1482, 0.193, 0.4633], ["H", "4c", 0.112, 0.6939, 0.5175], ["H", "4c", 0.1434, 0.1558, 0.8242], ["H", "4c", 0.2206, 0.1711, 0.0937], ["H", "4c", 0.1947, 0.4447, 0.9503], ["H", "4c", 0.2152, 0.4786, 0.7877], ["O", "2a", 0, 0.1979, 0]], "relaxed_in": "r²SCAN+rVV10", "starting_structure": "a measured one from the Crystallography Open Database"}, "values": {"filled_shells": {"C 2p": {"electrons_per_atom": 2.9, "centre_eV": -4.43, "lower_mark_eV": -8.8, "upper_mark_eV": -0.9}, "H 1s": {"electrons_per_atom": 0.7, "centre_eV": -5.13, "lower_mark_eV": -9.1, "upper_mark_eV": -2.7}, "O 2p": {"electrons_per_atom": 4.6, "centre_eV": -2.91, "lower_mark_eV": -6.3, "upper_mark_eV": -0.2}}, "shares_within_0.3_eV_of_the_valence_band_top_percent": {"C 2p": 80, "O 2p": 15, "H 1s": 4, "the rest": 1}, "shares_within_0.3_eV_of_the_conduction_band_bottom_percent": {"C 2p": 80, "O 2p": 15, "H 1s": 1, "the rest": 3}, "shares_of_the_highest_filled_state_percent": {"C 2p": 66, "O 2p": 29, "H 1s": 3, "the rest": 2}, "shares_of_the_lowest_empty_state_percent": {"C 2p": 81, "O 2p": 14, "H 1s": 1, "the rest": 3}}, "ground_state": {"method": "r²SCAN+rVV10", "program": "our DFT code", "energy_above_hull_meV_per_atom": 167, "magnetic_order": "none"}, "notes_on_the_results": {"notes": ["The remaining notes are on the crystal's structure and ground state.", "The crystal's relaxation moved far from the starting structure.", "Its volume ends 8% smaller than in the measured structure from which it began. The calculation leaves out thermal and zero-point expansion."]}, "run_times": {"this_property": ["Our DFT code, r²SCAN+rVV10 single point with density of states (38 atoms, 75 k-points, 726-point k-mesh for the density of states): 1.9 min on 16 vCPUs (Intel Xeon)."]}}